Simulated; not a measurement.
{"formula": "BaSrCu2Se2F2", "space_group": "P4mm", "property": "point defect", "of": {"defect": "Tm on Sr's site"}, "method": {"name": "HSE06 supercell at one k-point, with the atoms held where r²SCAN left them after a search in PBEsol, and corrected for its size, with the 4f electrons of Tm held in the core, as many as Tm³⁺ has", "program": "VASP 6.6.1, with our DFT code for the band gap and the permittivities, and pydefect 0.10.1 for the correction", "known_error": "This sort of defect wasn't checked systematically, but donors' levels deeper than 0.1 eV were 0.3 eV from measured ones on average, and anion vacancies' 0.5 eV; any level at which the 4f shell of Tm gains or loses an electron is missing, and so is any charge that needs one."}, "notes": ["Charges from +1 to −1 were calculated, in a supercell of 64 atoms whose images lie 11.7 Å apart. There, at one mean-value k-point, away from Γ, VASP relaxed eight defect structures with PBEsol, and then, with r²SCAN, the best at each charge that the defect held. A relaxation stops, often at its first step in the second functional, once it is predicted to gain under 4 meV more in the first or 8 meV in the second, and that gain is counted. One that runs out of steps may have up to 50 meV left. The size correction (after Kumagai and Oba) uses a static permittivity of 11.9 to 13.1 by axis.", "This Tm has its usual valence at a charge of +1, so at −1 the last electrons may be trapped on the host's atoms beside it. Only the nearest neighbours are listed, so longer bonds may be left out.", "The remaining notes are on the crystal's structure and ground state.", "r²SCAN puts Cu's and Ag's filled d levels too high, so such a compound's gap is typically 0.6 to 1.1 eV too narrow, and can close."], "caution": "Some of these results are doubtful; see the notes after them.", "structure": {"cell": {"a": 4.134, "c": 9.022}, "sites": [["Ba", "1a", 0, 0, 0], ["Sr", "1b", 0.5, 0.5, 0.3323], ["Cu", "2c", 0.5, 0, 0.659], ["Se", "1a", 0, 0, 0.501], ["Se", "1b", 0.5, 0.5, 0.8199], ["F", "2c", 0.5, 0, 0.1803]], "relaxed_in": "r²SCAN", "starting_structure": "a calculated one from the Open Quantum Materials Database"}, "values": {"host_band_gap_eV": 2.53, "stable_charges": null, "transition_levels": [{"charges": "+1/-1", "above_valence_band_eV": null, "below_conduction_band_eV": null}]}, "ground_state": {"method": "r²SCAN", "program": "our DFT code", "energy_above_hull_meV_per_atom": 6, "magnetic_order": "none"}, "notes_on_the_results": {"notes": ["VASP then ran HSE06 on two of the defect's structures and on the perfect cell, with the atoms held. Those are the states that were stable in r²SCAN or might become so, and the hybrid hasn't tested any other charge. The valence-band top is the perfect cell's highest level, moved by r²SCAN's step from its k-point to the true top, and the gap of 2.5 eV is HSE06's by our DFT code.", "As the Fermi level rises through the gap, the defect's charge seems to go from +1 to −1. (+1/−1) isn't settled: at a charge of 0, the search for a trapped electron found only one that has at most a quarter of its orbital on any one atom, and whose depth this method can't give. Such a carrier can still be a small polaron that one atom shares with its neighbours. By r²SCAN or r²SCAN+rVV10, with the self-interaction taken out, most that we examined had over two thirds of their orbital on seven atoms. Whatever that state's energy, the charges +1 and −1 cross 2.09 eV above the valence-band top and 0.44 eV below the conduction-band bottom, so the donor level is at least that deep. The charge of −1 may not be stable at all, since the state at a charge of 0 may lie lower.", "Counting from the valence-band top, the study from r²SCAN's energies, in the same gap, has (+1/−1) unsettled at 1.92 eV. Not all of that study's levels are settled.", "At a charge of +1, it has 4 F at 2.18 Å and 4 Se at 3.24 Å, where Sr had 4 F at 2.48 Å and 4 Se at 3.30 Å. At a charge of −1, it has 4 F at 2.16 Å, where Sr had 4 F at 2.48 Å and 4 Se at 3.30 Å (of which 4 Se are now 3.65 to 3.68 Å away), and lies 0.4 Å off the site, and 2 Cu atoms have moved 1.2 Å towards the defect's site.", "The 4f electrons of Tm are held in the core, so any band edge, level or trapping that they would bring is left out. At a charge of −1 the extra electrons spread widely from each of the search's usual starting structures that settled in PBEsol, whose conduction band lies too low. So two distorted starting structures were relaxed again at a k-point where that band lies 0.39 eV higher. The lowest structure that kept those electrons localised was relaxed in r²SCAN at the usual k-point, and kept them there too.", "HSE06 often makes so wide a gap too narrow, by a few tenths of an eV or, in the widest, by over 2 eV, so levels may lie further from one edge or both than is given, and one just inside the true gap may be missed."]}, "run_times": {"this_property": ["Our DFT code, r²SCAN single point (8 atoms, 64 k-points): 7 s on 4 vCPUs (Intel Xeon).", "Our DFT code, HSE06 single point (8 atoms, 64 k-points): 15 s on 16 vCPUs (AMD EPYC).", "Our DFT code, r²SCAN single point with band energies (8 atoms, 128 k-points, bands at 4 k-points): 12 s on 4 vCPUs (Intel Xeon).", "Our DFT code, r²SCAN DFPT Γ-point phonons, permittivity and Born charges with their ground state (8 atoms, 100 k-points, further k-points of its own for the field's response): 36 s on 16 vCPUs (AMD EPYC).", "pydefect, finite-size charge corrections, 14 runs: 1 to 4 s each on 4 vCPUs, summing to 31 s.", "Its runs, timed or not, include those on the perfect crystal, and the semilocal search for the defect's structures."]}}